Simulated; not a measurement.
{"film": "amorphous In–Zn oxide (In:Zn = 2:1)", "defect": "an oxygen vacancy", "method": "Plane-wave PAW DFT in VASP 6.6.1, with the potentials In_d, Ga_d_GW, Zn, O and H, at 450 eV, in a periodic amorphous cell of about 72 metal atoms, made self-consistent at the one k-point (¼, ¼, ¼). Each run begins with a rough one in PBEsol, which in a charged cell gives a BRMIX warning, as it starts from neutral atoms. Every run is a single point at a structure that r²SCAN relaxed in our DFT code, in a cell that a learned potential had quenched. A defect's structure is a minimum from a search about one site. It needn't be the lowest there, nor its charge the stable one. The cell has one defect for about 100 O, and a uniform background cancels any charge. Its O are matched to the perfect film's by the least movement, which also names any vacant site, and a distance from the defect is from the nearest of that site and its H. r²SCAN and LAK are meta-GGAs, and HSE06 is a screened hybrid. A quadrupole coupling, as NMR sees it, is C_Q = eQV_zz/h, where V_zz is the largest principal value in size of the electric field gradient at the nucleus, with the atoms at rest and no spin. η is that tensor's asymmetry, from 0 to 1, and near 1 the sign of C_Q means little. Q is 2.85783 for ²H, −25.58 for ¹⁷O, 772 for ¹¹⁵In, 107 for ⁷¹Ga and 122 for ⁶⁷Zn, in mb (Pyykkö, Mol. Phys. 116, 1328, 2018), the last good to 8%. The cores are frozen, so their polarisation is left out. The atoms described are any H, any hydroxyl's O, the nearest metal to any H on metal and, where electrons are trapped, the nearby metal or pair of metals whose spheres gain most s electrons in r²SCAN. Beside an H, those must also match the metals that hold the electrons in our DFT code. If that leaves no O or no metal, the most changed one is added, which is that within 4 Å whose 1s level the defect moves most, up or down. In, Ga and Zn count as bonded to O within 2.65, 2.35 and 2.5 Å, and to H within 2.45, 2.2 and 2.25, and H to O within 1.3.", "film's_making": "The film is modelled by 8 cubic, periodic and stoichiometric cells of 168 atoms, with no surface and no hydrogen of their own. A learned potential cooled each from a melt, at 30 K/ps from 1,900 to 700 K, at no pressure. Most compositions were cooled more slowly, but those like this one then tend to crystallise. r²SCAN relaxed the cells to zero pressure, though a cube keeps a shear stress of about 1 GPa, and aged them: it put a vacancy (neutral, and +2) or a proton at each O, or a hydride beside each metal atom, relaxed, undid that and relaxed again, and kept any form that was over 0.04 eV lower with no O–O or metal–metal bond. A wider search can still find lower ones. A sputtered or ALD film isn't made so, and its structure may differ.", "known_errors": "Against PySCF's r²SCAN with all electrons in 11 small molecules, the gradients at In, Ga and Zn were on average 10 to 12% too small with the usual potentials, and 2 to 4% with semicore ones, which free the next s and p shells. With either they were about 4% too small at O, and 3% too large at H. In four cells of amorphous InGaZnO₄, semicore potentials raised In's by 10%, Ga's by 9% and Zn's by 4%. No value here is corrected for that. In five defects' cells with the usual potentials, a cutoff of 600 eV or four k-points moved an element's in r²SCAN by under 1% on average. No larger cell was tried, and no second code has repeated a film.", "lab_check": "Against seven measured couplings of Zn, Ga and O in crystalline oxides and hydroxides, r²SCAN's median miss was 20%, which misses our bar of 15%, LAK's 20% and HSE06's 18%. r²SCAN's were 20 to 26% too small at three Ga, 43% at the one Zn, and up to 17% too large at three O. With semicore potentials, which we tried afterwards, its median miss was 18%. We found none at In or H, or in a film.", "series": "Quadrupole couplings: oxygen vacancies in amorphous In–Zn oxide (In:Zn = 2:1)", "cell": {"name": "cell 2, site 166", "atoms_with_no_defect": "In48 Zn24 O96", "side_Å": 13.0, "film's_density_g/cm³": 6.48}, "charge": "0", "metals_about_the_vacant_site_in_the_perfect_film": "In3Zn", "atoms_within_4_Å_of_the_defect_or_described_below,_by_their_numbers_in_this_cell,_xyz_in_Å": "the vacant site: 0.00 0.00 0.00; In 11: 1.49 0.78 -0.02; Zn 65: -0.80 1.15 -1.15; In 29: -0.35 -0.55 2.05; O 112: -1.24 -0.56 -2.04; O 91: -0.50 -2.36 0.99; O 101: 1.26 0.78 2.26; O 116: 2.50 -1.02 0.36; O 161: -2.31 0.13 1.76; In 35: -1.41 -2.48 -0.92; O 105: -1.93 2.53 -0.25; O 95: 1.32 2.98 0.39; O 140: 0.55 -2.87 -1.55; In 12: 1.56 -2.92 0.38; O 123: 2.73 1.55 -1.51; O 149: -0.25 2.84 -2.26", "about_this_form": ["In r²SCAN this form's highest filled level lies over the conduction edge or within 0.3 eV of it, so in a larger cell the band may take its electrons."], "nuclei": [{"nucleus": "¹⁷O of atom 112", "is": "the most changed O within 4 Å", "neighbours_(and_how_many_O_each_metal_has)": "Zn at 1.98 Å (3 O), Zn at 2.09 Å (5 O), In at 2.20 Å (6 O), In at 2.23 Å (5 O)", "from_the_defect_Å": 2.45, "in_the_perfect_film": "Zn at 2.07 Å (4 O), Zn at 2.07 Å (4 O), In at 2.10 Å (5 O), In at 2.11 Å (6 O)", "moved_from_there_Å": 0.41, "in_the_perfect_film_in_r²SCAN": {"C_Q_MHz": -3.22, "η": 0.96}, "C_Q_MHz": {"r²SCAN": -3.39, "LAK": 3.31, "HSE06": 3.61}, "η": {"r²SCAN": 1.0, "LAK": 0.95, "HSE06": 0.93}}, {"nucleus": "¹¹⁵In of atom 11", "is": "a metal with a share of the trapped electrons", "neighbours": "O at 2.08, 2.09, 2.24 and 2.29 Å; nearest metal Zn at 2.58 Å", "from_the_defect_Å": 1.68, "in_the_perfect_film": "O at 2.07, 2.07, 2.16, 2.18, 2.23 and 2.56 Å; nearest metal In at 3.10 Å", "moved_from_there_Å": 0.59, "s_electrons_gained_in_r²SCAN": 0.12, "in_the_perfect_film_in_r²SCAN": {"C_Q_MHz": 278, "η": 0.5}, "C_Q_MHz": {"r²SCAN": 216, "LAK": 212, "HSE06": 222}, "η": {"r²SCAN": 0.09, "LAK": 0.12, "HSE06": 0.14}}, {"nucleus": "⁶⁷Zn of atom 65", "is": "a metal with a share of the trapped electrons", "neighbours": "O at 1.98, 2.00 and 2.09 Å; nearest metal In at 2.58 Å", "from_the_defect_Å": 1.82, "in_the_perfect_film": "O at 1.91, 1.97, 2.04 and 2.07 Å; nearest metal In at 2.85 Å", "moved_from_there_Å": 0.18, "s_electrons_gained_in_r²SCAN": 0.06, "in_the_perfect_film_in_r²SCAN": {"C_Q_MHz": -27.2, "η": 0.98}, "C_Q_MHz": {"r²SCAN": -21.5, "LAK": -21.3, "HSE06": -21.7}, "η": {"r²SCAN": 0.14, "LAK": 0.04, "HSE06": 0.08}}], "other_atoms_within_4_Å": {"columns": "the atom (and its neighbours), its distance from the defect in Å, C_Q in MHz in the perfect film in r²SCAN, the same here in r²SCAN, LAK and HSE06, and η here in r²SCAN", "rows": ["In 29 (4 O, was 5 O) 2.15 227 217 215 228 0.13", "O 91 (In3Zn) 2.61 -2.09 1.86 1.77 2.01 0.65", "O 101 (In3) 2.70 3.15 -3.38 -3.08 -3.65 0.47", "O 116 (In3) 2.72 2.65 3.32 3.03 3.54 0.39", "O 161 (In2Zn) 2.90 5.31 5.05 4.69 5.35 0.53", "In 35 (5 O) 3.00 213 -334 -330 -355 0.84", "O 105 (In2Zn, was In3Zn) 3.19 1.90 -1.49 -1.40 -1.51 0.69", "O 95 (In3Zn) 3.28 3.02 -2.60 -2.47 -2.88 0.61", "O 140 (In3Zn) 3.31 2.85 4.15 3.89 4.41 0.70", "In 12 (6 O) 3.34 66 84 83 88 0.40", "O 123 (In2Zn) 3.48 2.63 3.02 2.64 3.17 0.24", "O 149 (In2Zn2) 3.64 2.42 1.95 1.88 2.03 0.76"]}, "run_times": ["r²SCAN ground state, with core levels and field gradients, in VASP, 2 runs (167 to 168 atoms): 530 to 731 s each on 16 vCPUs (AMD EPYC, Intel Xeon).", "LAK ground state, with core levels and field gradients, in VASP (167 atoms): 865 s on 16 vCPUs (AMD EPYC).", "HSE06 ground state, with core levels and field gradients, in VASP (167 atoms): 2,406 s on 16 vCPUs (Intel Xeon)."]}